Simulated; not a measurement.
{"material": "amorphous Ti₉₂Nb₈ oxide", "nominal_atomic_percent": {"Nb": 2.63, "O": 67.11, "Ti": 30.26}, "how_its_cells_were_made": "The learned potential PET-MAD-S 1.6 cooled 6 melts of about 100 atoms (starting temperature 2900 to 3000 K) at 63 to 67 K/ps, with its pressure corrected to DFT's, to 45% of their starting temperature, and then to 300 K in a few ps. VASP, in r²SCAN+rVV10 without spin, then relaxed each glass's atoms and volume at 0 K. Springs kept the hot anions from pairing. So fast a quench leaves more disorder than a real glass has, and the composition may really crystallise or unmix.", "cells": 6, "density": {"method": "The volume that VASP's r²SCAN+rVV10 gave after the learned potential's quench.", "known_error": "It was 4% from the measured density (root mean square) in 45 oxide glasses and dense films.", "g_per_cm3": 4.04}, "thermal_conductivity": {"method": "Calculated by the harmonic theory of Allen and Feldman, in r²SCAN+rVV10 without spin, by our plane-wave PAW DFT code. That relaxed each cell's atoms again at its volume, to 0.003 eV/Å, and found its force constants by perturbation theory, at 500 eV and Γ. They were interpolated to 4×4×4 wavevectors, with the long-ranged forces of the Born charges. A mode's diffusivity sums its couplings to the others by the heat flux, and we gave that sum's delta function a Gaussian's standard deviation of 1.2 to 1.3 meV, which is four spacings of the lower half of the modes. The modes have Bose–Einstein statistics, and the structure is frozen at every temperature. Anharmonicity, the long free paths of sound waves, any electrons' heat and a film's interfaces are left out.", "known_error": "It usually reads low, and it failed its check on films. For about 55 bulk oxide glasses at room temperature, it gave a median 0.8 of the measured value, and 0.65 to 1.1 for eight in ten. About a quarter of those were measured as diffusivities, which we multiplied by our own heat capacities. For 19 oxide and nitride films the median was 0.8 too, but that range was 0.5 to 1.6, and it predicted the changes between one laboratory's films no better than assuming none. In–Zn and In–Ga–Zn oxides read 0.45 to 0.75, and no oxide of Hf or Zr could be checked. Other temperatures are nearly unchecked, and the cold values can be much lower still, as Si₃N₄'s was at 100 K.", "numerical_tests": "In tests on three to fourteen oxide cells each, other k-points, a higher cutoff or HSE06 moved the value at 300 K by under 2%. Twice the atoms moved Al₂O₃'s by 2%, and SiO₂'s by −1 ± 8%. VASP's force constants, with our own sum, agreed within 3% in two cells.", "cautions": ["Some of these results are doubtful; see the notes after them."], "at_300_k_w_per_m_k": 1.2, "its_standard_error_over_the_cells": 0.03, "by_cell_at_300_k_w_per_m_k": {"1": 1.15, "2": 1.14, "3": 1.28, "4": 1.2, "5": 1.14, "6": 1.28}, "thermal_diffusivity_at_300_k_mm2_per_s": 0.452, "by_temperature_w_per_m_k": {"100 K": 0.53, "150 K": 0.784, "200 K": 0.97, "250 K": 1.1, "300 K": 1.2, "400 K": 1.32, "500 K": 1.39, "600 K": 1.43}, "notes_on_the_results": {"cautions": ["In cell 4, some interpolated modes away from Γ are imaginary, and are left out."]}}, "minimum_thermal_conductivity": {"method": "Cahill and Pohl's formula, for comparison, with the speeds of sound from Voigt's averages of VASP's r²SCAN+rVV10 elastic constants. For those a learned potential proposed how the ions follow a strain.", "known_error": "For about 75 oxides and nitrides, the value at 300 K was a median 1.0 times the measured one, and 0.7 to 1.6 for eight in ten. Such cells' Young's moduli average about a fifth under the measured ones, so the speeds are probably a tenth low.", "longitudinal_and_transverse_speeds_km_per_s": [6.22, 3.26], "at_300_k_w_per_m_k": 1.2, "at_high_temperature_w_per_m_k": 1.4}, "thermodynamics": {"method": "Our harmonic sums over the same r²SCAN+rVV10 modes of our DFT code, at constant volume.", "known_error": "They weren't checked against measurements. They leave out anharmonicity, expansion, the glass transition and the configurational entropy.", "heat_capacity_j_per_g_k": {"100 K": 0.234, "150 K": 0.382, "200 K": 0.5, "250 K": 0.59, "300 K": 0.656, "400 K": 0.742, "500 K": 0.791, "600 K": 0.821}, "vibrational_entropy_at_300_k_j_per_k_and_mole_of_atoms": 17.2, "zero_point_energy_mev_per_atom": 74.4}, "vibrations": {"method": "Our sums over the same harmonic r²SCAN+rVV10 modes and Allen–Feldman diffusivities of our DFT code, with the cells pooled. A participation ratio is 1 where all atoms share a mode's energy equally.", "known_error": "They weren't checked against measurements. In four cells of various glasses, VASP's wavenumbers agreed within about 5 cm⁻¹ (root mean square). So small a cell describes the lowest band poorly, and overstates a localised mode's participation ratio.", "columns": ["per cent of the modes", "their mean diffusivity in mm²/s", "per cent of the conductivity at 300 K", "their mean participation ratio at Γ", "per cent of the infrared intensity at Γ, by the Born charges of every cell"], "by_wavenumber_per_cm": {"0 to 50": [0.9, 1.449, 3.8, 0.12, 0.1], "50 to 100": [4.0, 0.743, 8.9, 0.34, 0.7], "100 to 150": [7.0, 0.589, 12.2, 0.41, 1.4], "150 to 200": [8.6, 0.517, 12.8, 0.45, 3.6], "200 to 250": [9.1, 0.47, 11.8, 0.47, 6.7], "250 to 300": [8.7, 0.461, 10.6, 0.48, 10.1], "300 to 350": [8.1, 0.436, 8.8, 0.49, 9.1], "350 to 400": [7.6, 0.392, 7.0, 0.47, 9.0], "400 to 450": [7.5, 0.365, 6.0, 0.44, 12.4], "450 to 500": [7.4, 0.338, 5.0, 0.45, 10.3], "500 to 550": [6.6, 0.327, 4.0, 0.41, 9.9], "550 to 600": [5.9, 0.295, 2.9, 0.38, 8.6], "600 to 650": [4.8, 0.261, 1.9, 0.34, 6.5], "650 to 700": [2.8, 0.23, 0.9, 0.27, 3.2], "700 to 750": [2.4, 0.298, 0.9, 0.3, 1.6], "750 to 800": [2.6, 0.344, 1.0, 0.28, 2.0], "800 to 850": [2.3, 0.374, 0.8, 0.26, 1.9], "850 to 900": [2.1, 0.302, 0.5, 0.19, 1.4], "900 to 950": [1.3, 0.258, 0.2, 0.11, 1.4], "950 to 1000": [0.3, 0.171, 0.0, 0.1, 0.2]}}, "dielectric_response": {"method": "Perturbation theory in r²SCAN+rVV10 by our DFT code, on a shifted 2×2×2 mesh, with the ions' part from the harmonic modes at Γ. One soft mode can dominate that part in a cell, so these are medians over every cell.", "known_error": "These weren't themselves checked against measurements. In 356 oxide cells both constants were a median 2% above those of a method in VASP, whose static constant erred by about 25% against measured oxides. That one was 1.6 to 1.8 times too high for five of nine films with much La or Zr, and only 0.4 to 0.6 of the four highest measured constants, those of Nb₂O₅, SrTa₂O₆, LaLuO₃ and a bismuth borate.", "electronic_dielectric_constant": 5.63, "static_dielectric_constant": 34.3, "mean_born_charges_e": {"Nb": 6.51, "O": -2.7, "Ti": 5.39}}, "run_times": ["r²SCAN+rVV10 relaxation, perturbation theory with a field and Allen–Feldman sums in our DFT code, 6 runs (100 to 101 atoms): 433 to 568 s each on 16 vCPUs (AMD EPYC)."]}